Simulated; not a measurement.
{"formula": "Cs3Pr2PmS6", "space_group": "C2/m", "property": "point defect", "of": {"defect": "S vacancy", "site": ["S", "4i", 0.2336, 0, 0.6893]}, "method": {"name": "HSE06 supercell at one k-point, with the atoms held where r²SCAN+rVV10 left them after a search in PBEsol, and corrected for its size", "program": "VASP 6.6.1, with our DFT code for the band gap and the permittivities, and pydefect 0.10.1 for the correction", "known_error": "Seven anion vacancies' levels were 0.5 eV from measured ones on average."}, "notes": ["VASP then ran HSE06 on three of the defect's structures and on the perfect cell, with the atoms held. Those are the states that were stable in r²SCAN or might become so, and the hybrid hasn't tested any other charge. The valence-band top is the perfect cell's highest level, moved by r²SCAN's step from its k-point to the true top, and the gap of 3.0 eV is HSE06's by our DFT code. The 4f electrons of Pr and Pm are held in the core, so any band edge, level or trapping that they would bring is left out.", "The remaining notes are on the crystal's structure and ground state.", "Pr and Pm are calculated as trivalent, with their 4f electrons held in the core, so those moments and levels are left out. Their PAW files are pslibrary's, regenerated with an added f projector that was set by agreement with VASP.", "The gap in r²SCAN+rVV10 is usually too narrow, but the 4f levels that are left out, above all Pr's and Tb's, can really lie inside a wide gap, and make the real one narrower still."], "caution": "Some of these results are doubtful; see the notes after them.", "structure": {"cell": {"a": 7.309, "b": 12.66, "c": 8.42, "beta": 106.81}, "sites": [["Cs", "2a", 0, 0, 0], ["Cs", "4g", 0, 0.3327, 0], ["Pr", "4h", 0, 0.1667, 0.5], ["Pm", "2d", 0, 0.5, 0.5], ["S", "4i", 0.2336, 0, 0.6893], ["S", "8j", 0.2278, 0.3352, 0.6891]], "relaxed_in": "r²SCAN+rVV10", "starting_structure": "a calculated one from the Alexandria database"}, "values": {"host_band_gap_eV": 3.0, "stable_charges": [2, 1, 0], "further_charges_may_be_stable": true, "transition_levels": [{"charges": "+2/+1", "above_valence_band_eV": 2.18, "below_conduction_band_eV": 0.83}, {"charges": "+1/0", "above_valence_band_eV": null, "below_conduction_band_eV": null}]}, "ground_state": {"method": "r²SCAN+rVV10", "program": "our DFT code", "energy_above_hull_meV_per_atom": 3, "magnetic_order_without_4f_moments": "none"}, "notes_on_the_results": {"notes": ["Charges from +2 to 0 were calculated, in a supercell of 48 atoms whose images lie 11.9 Å apart. There, at one mean-value k-point, away from Γ, VASP relaxed six defect structures with PBEsol, and then, with r²SCAN+rVV10, the best at each charge that the defect held. A relaxation stops, often at its first step in the second functional, once it is predicted to gain under 4 meV more in the first or 8 meV in the second, and that gain is counted. One that runs out of steps may have up to 50 meV left. The size correction (after Kumagai and Oba) uses a static permittivity of 8.7 to 14.4 by axis. Of two sites it is on the one that is lowest at a charge of +2, by 0.01 eV in PBEsol. Its other charges were started only there, and on another site its levels may differ.", "As the Fermi level rises through the gap, the defect's charge goes from +2 to +1, then 0. (+2/+1) lies 2.18 eV above the valence-band top and 0.83 eV below the conduction-band bottom. (+1/0) isn't settled: at a charge of 0, a further electron may well be held like the one before it, but this method can't show by how much. It isn't known whether the defect can turn negative.", "Counting from the valence-band top, the study from r²SCAN+rVV10's energies, in the same gap, has (+2/+1) at 1.97 eV; (+1/0) not settled.", "At a charge of +2, its nearest Pm (at first 2.85 Å away) moves about 0.3 Å outwards, and its 2 nearest Pr (at first 2.89 Å away) move about 0.3 Å outwards. At a charge of +1, with one unpaired electron and 70% of the atoms' spin on one Pm and two Pr, its nearest Pm (at first 2.85 Å away) moves about 0.15 Å outwards, and its 2 nearest Pr (at first 2.89 Å away) move about 0.1 Å outwards.", "These further numbers aren't settled. By HSE06's own states, at +2, +1 and 0, (+1/0) lies 0.08 eV inside the conduction band.", "HSE06 often makes so wide a gap too narrow, by a few tenths of an eV or, in the widest, by over 2 eV, so levels may lie further from one edge or both than is given, and one just inside the true gap may be missed."]}, "run_times": {"this_property": ["Our DFT code, r²SCAN single point, 2 runs (12 atoms): 15 s (30 k-points) and 28 s (100 k-points) on 4 vCPUs (Intel Xeon).", "Our DFT code, r²SCAN single point with band energies, 2 runs (12 atoms, 30 k-points): 12 s (bands at 77 k-points) and 14 s (bands at 51 k-points) on 16 vCPUs (Intel Xeon).", "Our DFT code, r²SCAN single point with band energies, 2 runs (12 atoms): 18 s (48 k-points, bands at 4 k-points) and 29 s (30 k-points, bands at 36 k-points) on 4 vCPUs (Intel Xeon).", "Our DFT code, HSE06 single point with band energies (12 atoms, 30 k-points, bands at 5 k-points): 2.4 min on 16 vCPUs (AMD EPYC).", "Our DFT code, r²SCAN DFPT Γ-point phonons, permittivity and Born charges with their ground state (12 atoms, 45 k-points, 288-point k-mesh for the field's response in a reduced basis, 336-point k-mesh for the sum of the electric susceptibility): 4.1 min on 16 vCPUs (AMD EPYC).", "pydefect, finite-size charge corrections, 8 runs: 1 to 2 s each on 4 vCPUs, summing to 15 s.", "Its runs, timed or not, include those on the perfect crystal, and the semilocal search for the defect's structures."]}}